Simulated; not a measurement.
{"formula": "Al2W3O12", "space_group": "Pbcn", "property": "Bader charges", "method": {"name": "r²SCAN, with Bader's analysis of the density", "program": "our DFT code", "known_error": "In our tests on over 100 crystals, our DFT code's and VASP's mean charges of an element differed by 0.01 e in the median, and by about 0.3 e at most, in perchlorates, where our DFT code's match a calculation with all the electrons."}, "notes": ["A Bader charge is not an oxidation state: in a salt it's usually smaller, and in an alloy it also counts how the atoms share the space.", "Our own script averages the atoms' charges, and gives any maximum of the density on a bond between two like atoms of a non-metal or metalloid to those atoms.", "The values leave out spin–orbit coupling.", "The remaining notes are on the crystal's structure and ground state.", "In a wide-gap oxide of Ti, V, Nb, Ta, Mo or W, the gap in r²SCAN is typically 0 to 15% below the measured edge of absorption, by our tests."], "values": {"mean_charges_e": {"Al": 2.62, "W": 3.03, "O": -1.19}, "mean_basin_volumes_Å3": {"Al": 3.2, "W": 11.9, "O": 17.3}}, "structure": {"cell": {"a": 12.607, "b": 9.075, "c": 9.159}, "sites": [["Al", "8d", 0.1195, 0.2503, 0.0346], ["W", "4c", 0, 0.524, 0.25], ["W", "8d", 0.1448, 0.103, 0.3805], ["O", "8d", 0.0209, 0.1815, 0.4263], ["O", "8d", 0.0642, 0.3651, 0.8817], ["O", "8d", 0.0961, 0.4099, 0.165], ["O", "8d", 0.1394, 0.0902, 0.9076], ["O", "8d", 0.1703, 0.1369, 0.193], ["O", "8d", 0.2444, 0.1818, 0.4922]], "relaxed_in": "r²SCAN", "starting_structure": "a calculated one from the Materials Project"}, "ground_state": {"method": "r²SCAN", "program": "our DFT code", "energy_above_hull_meV_per_atom": 12, "magnetic_order": "none"}, "notes_on_the_results": {"notes": ["The basins leave out 5% of the cell, where the density is under 0.001 electrons per bohr³."]}, "run_times": {"this_property": ["Our DFT code, r²SCAN single point with Bader charges (68 atoms, 36 k-points): 35 s on 16 vCPUs (AMD EPYC)."]}}